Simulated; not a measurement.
{"formula": "Y8PdGe3Te4", "space_group": "R-3m", "property": "electric field gradients and quadrupole couplings", "method": {"name": "r²SCAN+rVV10", "program": "our DFT code", "known_error": "In our tests on 74 crystals, 83 quadrupole couplings of various elements lay typically 10% from the measured ones, and within 25% four times in five, though small ones can be far off."}, "notes": ["The gradients are for atoms at rest. Vzz is the tensor's principal value of largest size. A coupling is the size of eQVzz/h, for the isotope's tabulated quadrupole moment Q (Stone, IAEA, INDC(NDS)-0833, 2021). A site's number counts its element's sites in the structure's order.", "Spin–orbit coupling is left out, which can move the gradients at and beside Te. In our tests it moved some heavy elements' by next to nothing, and Bi's in Bi₂Se₃ by over half.", "The gradient at Pd is what is left of large parts that cancel. In our repeats of gradients over 0.3 × 10²¹ V/m² that passed our other checks, our DFT code's and VASP's sizes differed by over a quarter at 3 of 36 sites of Pd and 12 of 55 of Pt."], "caution": "Some of these results are doubtful; see the notes after them.", "values": {"sites": {"Y1": {"Vzz_1e21_V_per_m2": 0.5, "asymmetry": 0.0}, "Y2": {"Vzz_1e21_V_per_m2": 3.02, "asymmetry": 0.18}, "Pd": {"Vzz_1e21_V_per_m2": -1.73, "asymmetry": 0.0, "isotope": "105Pd", "quadrupole_coupling_size_MHz": 27.7, "highest_NQR_line_MHz": 8.3}, "Ge": {"Vzz_1e21_V_per_m2": -1.58, "asymmetry": 0.96, "Vzz_axis": "at right angles to c", "isotope": "73Ge", "quadrupole_coupling_size_MHz": 7.49, "highest_NQR_line_MHz": 1.15}, "Te1": {"Vzz_1e21_V_per_m2": 1.21, "asymmetry": 0.0}, "Te2": {"Vzz_1e21_V_per_m2": 3.02, "asymmetry": 0.44}}}, "structure": {"cell": {"a": 8.425, "c": 21.236}, "sites": [["Y", "6c", 0, 0, 0.26], ["Y", "18h", 0.1657, 0.8343, 0.5934], ["Pd", "3a", 0, 0, 0], ["Ge", "9e", 0.5, 0, 0], ["Te", "3b", 0, 0, 0.5], ["Te", "9d", 0.5, 0, 0.5]], "relaxed_in": "r²SCAN+rVV10", "starting_structure": "a calculated one from the Alexandria database"}, "ground_state": {"method": "r²SCAN+rVV10", "program": "our DFT code", "energy_above_hull_meV_per_atom": 57, "magnetic_order": "none"}, "notes_on_the_results": {"notes": ["By Löwdin's projections, Ge's p orbital along the axis of Vzz holds 1.15 electrons, and the two across it 1.16 each on average. These counts move charge from anions to cations, so they compare only between sites with like neighbours, and to about 0.03 electron. In our tests an imbalance of under 0.2 electron followed the gradient poorly.", "At Y1, Y2, Pd, Te1 and Te2, a coarser mesh of k-points may change the gradient by up to a quarter, or by 0.04 × 10²¹ V/m² where it is small.", "Where the asymmetry is near 1, Vzz's sign and axis say little."]}, "run_times": {"this_property": ["Our DFT code, r²SCAN+rVV10 single point with electric field gradients, 2 runs (16 atoms): 22 s (6×6×6 k-mesh) and 32 s (432 k-points) on 16 vCPUs (Intel Xeon).", "Our DFT code, r²SCAN+rVV10 single point (16 atoms, 8×8×8 k-mesh): 61 s on 16 vCPUs (Intel Xeon).", "Together these used 31 vCPU-minutes."]}}